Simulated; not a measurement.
{"formula": "Tl2MgF4", "space_group": "I4/mmm", "property": "effective masses", "method": {"name": "r²SCAN without spin–orbit coupling or phonons, as the bare bands' conductivity masses, averaged over each edge's carriers at 300 K", "program": "The DFT code and BoltzTraP2 26.3.1", "known_error": "Without spin–orbit coupling, masses in compounds of Tl, Pb, Bi, Po or At can be far off, and in our tests on two lead chalcogenides were about four times the measured ones or more."}, "notes": ["A carrier's mass is the harmonic mean over directions.", "The distance to the next band is the least at one k-point, among the states within 0.1 eV of the edge.", "Spin–orbit coupling on its heavy atoms can change the masses markedly.", "Coordinates of k are in the reciprocal axes of the conventional cell.", "The remaining notes are on the crystal's structure and ground state.", "Without spin–orbit coupling, the gap in r²SCAN of a halide of Tl or Pb is typically about 10% too narrow.", "With spin–orbit coupling a gap in r²SCAN is usually too narrow, so it needn't be nearer the real one than the gap without."], "structure": {"cell": {"a": 4.001, "c": 14.271}, "sites": [["Tl", "4e", 0, 0, 0.3493], ["Mg", "2a", 0, 0, 0], ["F", "4c", 0, 0.5, 0], ["F", "4e", 0, 0, 0.1385]], "relaxed_in": "r²SCAN", "starting_structure": "a calculated one, made by putting other elements into a structure from the Materials Project or the Crystallography Open Database and relaxing it with the learned potential PET-OMat"}, "values": {"electron_mass_mₑ": 0.45, "electron_masses_by_direction_mₑ": {"in the ab plane": 0.39, "along c": 0.7}, "electron_density_of_states_mass_mₑ": 1.2, "effective_density_of_conduction_states_at_300_K_per_cm3": 3.4e+19, "conduction_bottom_at": "near k = (0.45, 0, 0.99)", "distance_to_the_next_conduction_band_eV": 0.49, "hole_mass_mₑ": 1.3, "hole_masses_by_direction_mₑ": {"in the ab plane": 0.93, "along c": 15}, "hole_density_of_states_mass_mₑ": 4.9, "effective_density_of_valence_states_at_300_K_per_cm3": 2.8e+20, "valence_top_at": "near k = (0.45, 0, 0.99)", "distance_to_the_next_valence_band_eV": 0.0}, "ground_state": {"method": "r²SCAN", "program": "dft", "energy_above_hull_meV_per_atom": 0, "magnetic_order": "none"}, "run_times": {"this_property": ["r²SCAN single point with band energies, 5 runs (7 atoms, 72 k-points): from 5 s (bands at 48 k-points) to 15 s (bands at 184 k-points) on 4 vCPUs, summing to 48 s.", "r²SCAN single point with band energies, 2 runs (7 atoms, 72 k-points, bands at 320 k-points): 5 to 8 s each on 16 vCPUs.", "BoltzTraP2, band interpolation and Boltzmann transport (7 atoms, 4 bands, 715 irreducible k-points): 21 s on 4 vCPUs (Intel Xeon).", "Together these used 8.1 vCPU-minutes."]}}